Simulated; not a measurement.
{"formula": "Ba2CeCu2Se5", "space_group": "C2/m", "property": "band gap", "method": {"name": "HSE06, without phonons or spin–orbit coupling, but for the values that name the coupling", "program": "dft", "known_error": "In our three tests on gaps that end in an empty f level, HSE06 without spin–orbit coupling lay 0 to 1.1 eV above the measured optical gap."}, "notes": ["The change that spin–orbit coupling makes to the gap is from HSE06 made self-consistent with it.", "Coordinates of k are in the reciprocal axes of the conventional cell.", "The remaining notes are on the crystal's structure and ground state.", "r²SCAN leaves the 4f electron of trivalent Ce at the Fermi level, which can make an insulator a metal. A partly filled 4f shell has several states in r²SCAN, and a calculation can end in one that is up to 0.1 eV per atom above the lowest."], "caution": "The crystal's structure or ground state is in some doubt; see the notes after the results.", "structure": {"cell": {"a": 14.029, "b": 4.232, "c": 9.673, "beta": 115.76}, "sites": [["Ba", "4i", 0.176, 0, 0.6983], ["Ce", "2a", 0, 0, 0], ["Cu", "4i", 0.4482, 0, 0.7092], ["Se", "2d", 0, 0.5, 0.5], ["Se", "4i", 0.1474, 0, 0.3137], ["Se", "4i", 0.3829, 0, 0.0638]], "relaxed_in": "r²SCAN+rVV10", "starting_structure": "a guess, made by putting other elements into another crystal's structure, and relaxing or resizing it with learned potentials"}, "values": {"band_gap_eV": 1.09, "gap_type": "indirect", "valence_top_at": "Γ", "conduction_bottom_at": "zone-boundary point k = (0.5, 0.5, 0)", "least_direct_gap_eV": 1.32, "least_direct_gap_at": "zone-boundary point k = (0, 0, 0.5)", "band_gap_with_spin_orbit_eV": 0.91, "least_direct_gap_with_spin_orbit_eV": 1.15}, "ground_state": {"method": "r²SCAN+rVV10", "program": "dft", "energy_above_hull_meV_per_atom": 0, "band_gap_eV": 0.27, "magnetic_order": "none"}, "notes_on_the_results": {"notes": ["The remaining notes are on the crystal's structure and ground state.", "Its Ce comes out tetravalent, with no moment, which is doubtful in a compound without N, O, F or Cl: in our tests Ce was trivalent in all 30 such compounds that had a gap and a measured structure, though most of their formulas ask for that. So the real crystal, if it exists, may have moments on Ce, and then a narrower gap or none, whatever the method's usual error."]}, "run_times": {"this_property": ["HSE06 single point with band energies, 3 runs (10 atoms): from 1.7 min (24 k-points, bands at 6 k-points) to 6.5 min (81 k-points, bands at 8 k-points) on 16 vCPUs (AMD EPYC), summing to 10 min.", "r²SCAN+SOC single point with band energies (10 atoms, 54 k-points, with a search for the band edges over many further k-points): 21 s on 16 vCPUs (AMD EPYC).", "HSE06+SOC single point with band energies (10 atoms, 36 k-points, bands at 1 k-point): 12 min on 32 vCPUs (Intel Xeon).", "r²SCAN single point, 2 runs (10 atoms): 10 s (36 k-points) and 21 s (144 k-points) on 4 vCPUs (AMD EPYC).", "r²SCAN single point with band energies (10 atoms, 108 k-points, bands at 141 k-points): 17 s on 16 vCPUs (AMD EPYC).", "r²SCAN single point with band energies (10 atoms, 108 k-points, bands at 43 k-points): 25 s on 4 vCPUs (AMD EPYC).", "Together these used 9.5 vCPU-hours."]}}